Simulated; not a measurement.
{"film": "amorphous In–Zn oxide (In:Zn = 1:1)", "defect": "one H in an oxygen vacancy", "method": "Plane-wave PAW DFT in VASP 6.6.1, with the potentials In_d, Ga_d_GW, Zn, O and H, at 450 eV, in a periodic amorphous cell of about 72 metal atoms, made self-consistent at the one k-point (¼, ¼, ¼). Each run begins with a rough one in PBEsol, which in a charged cell gives a BRMIX warning, as it starts from neutral atoms. Every run is a single point at a structure that r²SCAN relaxed in our DFT code, in a cell that a learned potential had quenched. A defect's structure is a minimum from a search about one site. It needn't be the lowest there, nor its charge the stable one. The cell has one defect for about 100 O, and a uniform background cancels any charge. Its O are matched to the perfect film's by the least movement, which also names any vacant site, and a distance from the defect is from the nearest of that site and its H. r²SCAN and LAK are meta-GGAs, and HSE06 is a screened hybrid. A shift is a core electron's binding energy, as XPS sees it, less its element's mean in the perfect cell. An initial-state shift has no hole, and is that of the depth of r²SCAN's 1s level, for the metals too. A shift with the hole comes from the cost in total energy of taking an electron from one atom's O 1s, In 3d, Ga 2p or Zn 2p shell and out of the cell, while the valence electrons relax, without spin, and the atoms and the other core electrons are held. That cost less the 1s level's depth is set against its mean over eight O, or two atoms of that metal, drawn at random from the perfect cell, and the difference is added to the initial-state shift. A defect's cell is aligned with the perfect one on the levels of the half of the atoms that lie furthest from the defect. The atoms described are any hydroxyl's O, the nearest metal to any H on metal and, where electrons are trapped, the nearby metal or pair of metals whose spheres gain most s electrons in r²SCAN. Beside an H, those must also match the metals that hold the electrons in our DFT code. If that leaves no O or no metal, the most changed one is added, which is that within 4 Å whose 1s level the defect moves most, up or down. In, Ga and Zn count as bonded to O within 2.65, 2.35 and 2.5 Å, and to H within 2.45, 2.2 and 2.25, and H to O within 1.3.", "film's_making": "The film is modelled by 7 cubic, periodic and stoichiometric cells of 162 atoms, with no surface and no hydrogen of their own. A learned potential cooled each from a melt, at 10 K/ps from 1,900 to 700 K, at no pressure. 5 more of this film's cells were dropped for beginning to crystallise. r²SCAN relaxed the cells to zero pressure, though a cube keeps a shear stress of about 1 GPa, and aged them: it put a vacancy (neutral, and +2) or a proton at each O, or a hydride beside each metal atom, relaxed, undid that and relaxed again, and kept any form that was over 0.04 eV lower with no O–O or metal–metal bond. A wider search can still find lower ones. A sputtered or ALD film isn't made so, and its structure may differ.", "known_errors": "An initial-state shift can have the wrong sign beside a defect: in our first 450 or so defects, r²SCAN's hole added 0.4 to 1.0 eV at a hydroxyl, and took 0.3 to 1.0 eV from a metal with trapped electrons, 0.2 ± 0.1 from a hydride's metal and 0.1 ± 0.2 from an O beside a vacancy. Beside a charged defect that was alone, with no free carriers, the shifts would be roughly 0.2 eV higher for each positive charge and lower for each negative one, which can be 100% of them, and that isn't added. The few drawn atoms leave the zero of the shifts with a hole unsure by about 0.04 eV, or 8% of a shift of 0.5 eV. In five defects' cells, a cutoff of 600 eV or four k-points moved r²SCAN's shifts by at most 0.01 eV, or 2% of their mean size. Between gases, such shifts were within about 5% of those of PySCF with all electrons, though each metal had only two or three gases. No larger cell was tried, and no second code has repeated a film.", "lab_check": "Against hydroxyls' measured O 1s shifts in eight crystalline hydroxides and oxyhydroxides, r²SCAN's were 14% (0.16 eV) off on average, mostly too small, which passes our bar of 25%. LAK's and HSE06's were 12% off. In amorphous InGaZnO₄, ZnGa₂O₄ and ZnAl₂O₄, seven separations of O 1s from a metal's line, less the same in that metal's own oxide, were 92% (0.23 eV) off in r²SCAN, which misses that bar, though the sources themselves scatter by 0.1 to 0.3 eV. The shifts of metal–metal bonds in GaSe and InSe had the right sign and were 33% too small, but are too few for a test. No shift at a vacancy or a hydride was checked.", "series": "XPS shifts: single H atoms in oxygen vacancies in amorphous In–Zn oxide (In:Zn = 1:1)", "cell": {"name": "cell 7, site 147", "atoms_with_no_defect": "In36 Zn36 O90", "side_Å": 12.81, "film's_density_g/cm³": 6.32}, "charge": "−1", "hydrogen_is": "H on metal", "metals_about_the_vacant_site_in_the_perfect_film": "InZn2", "atoms_within_4_Å_of_the_defect_or_described_below,_by_their_numbers_in_this_cell,_xyz_in_Å": "the vacant site: 0.61 0.49 -0.23; H 161: 0.00 0.00 0.00; Zn 52: -1.18 1.06 -0.30; Zn 37: 1.16 -0.88 -1.14; O 116: 2.32 0.75 -1.23; In 2: 2.22 1.52 0.69; O 141: -0.11 -2.24 -1.73; Zn 54: 0.13 -1.30 2.52; O 73: -0.87 2.83 -1.22; O 127: 1.83 -0.38 2.31; O 102: 0.98 2.14 2.21; Zn 65: -1.87 -1.25 -2.02; O 110: -2.40 0.57 -1.79; O 103: 2.87 -1.62 -0.28; O 129: -2.35 1.92 1.02; O 132: -1.05 0.13 3.10; Zn 56: -1.02 1.98 2.51; O 104: -0.74 -2.86 1.58; O 106: 2.46 3.35 -0.46; O 81: 2.03 -1.20 -3.04; O 99: -2.64 -2.40 -0.42; Zn 60: -1.35 1.92 -2.94; Zn 71: 3.15 2.32 -2.11; Zn 50: 0.56 4.13 -0.68; Zn 64: 3.73 -0.62 -1.81; Zn 38: 1.34 0.35 -3.90; In 13: -0.70 -3.71 -0.33; O 87: 4.10 1.14 1.50; In 0: 3.66 -1.20 1.73; In 21: 5.64 0.84 -0.08", "about_this_form": ["A wider search in r²SCAN has since found a lower form at this site and charge.", "In r²SCAN this form's highest filled level lies over the conduction edge or within 0.3 eV of it, so in a larger cell the band may take its electrons.", "Its H is bonded as at charge +1, and metals nearby trap the two further electrons. Except in Ga-rich films with no In, such forms nearly always lie over their site's form at +1 in HSE06, even with the Fermi level at the conduction edge."], "atoms": [{"line": "O 1s of atom 127", "is": "the most changed O within 4 Å", "neighbours_(and_how_many_O_each_metal_has)": "Zn at 1.95 Å (4 O), Zn at 1.95 Å (4 O), In at 2.08 Å (6 O), In at 2.53 Å (5 O)", "from_the_defect_Å": 2.95, "in_the_perfect_film": "Zn at 1.92 Å (4 O), Zn at 1.92 Å (4 O), In at 2.07 Å (6 O)", "moved_from_there_Å": 0.33, "initial-state_shift_in_r²SCAN_eV": 0.02, "of_which_the_change_from_the_perfect_film_eV": 0.41, "shift_with_the_hole_eV": {"r²SCAN": 0.01, "LAK": 0.0, "HSE06": -0.03}}, {"line": "Zn 2p of atom 52", "is": "the nearest metal to an H on metal", "neighbours": "O at 1.95, 1.98 and 2.02 Å; H at 1.62 Å; nearest metal Zn at 2.78 Å", "from_the_defect_Å": 1.62, "in_the_perfect_film": "O at 1.88, 1.95, 1.99 and 2.04 Å; nearest metal Zn at 2.73 Å", "moved_from_there_Å": 0.14, "initial-state_shift_in_r²SCAN_eV": 0.77, "of_which_the_change_from_the_perfect_film_eV": 0.83, "shift_with_the_hole_eV": {"r²SCAN": 0.4, "LAK": 0.36, "HSE06": 0.39}}, {"line": "In 3d of atom 21", "is": "a metal with a share of the trapped electrons", "neighbours": "O at 2.08, 2.18 and 2.22 Å; nearest metal Zn at 2.97 Å", "from_the_defect_Å": 5.04, "in_the_perfect_film": "O at 2.04, 2.12, 2.18, 2.26 and 2.34 Å; nearest metal Zn at 3.23 Å", "moved_from_there_Å": 0.72, "s_electrons_gained_in_r²SCAN": 0.19, "initial-state_shift_in_r²SCAN_eV": -0.05, "of_which_the_change_from_the_perfect_film_eV": -0.15, "shift_with_the_hole_eV": {"r²SCAN": -0.86, "LAK": -0.9, "HSE06": -0.95}}], "other_atoms_within_4_Å": {"columns": "the atom (and its neighbours), its distance from the defect in Å, its initial-state shift in r²SCAN, and the change in that from the perfect film, in eV", "rows": ["Zn 37 (4 O and 1 H, was 4 O) 1.74 0.58 0.48", "O 116 (InZn3, was In2Zn2) 1.99 -0.01 -0.07", "In 2 (5 O) 2.11 0.20 0.23", "O 141 (In2Zn2) 2.84 0.40 0.01", "Zn 54 (4 O) 2.84 -0.15 0.19", "O 73 (InZn3) 2.95 0.02 0.21", "O 102 (InZn3) 2.96 0.30 0.39", "Zn 65 (4 O) 3.02 0.00 0.03", "O 110 (Zn4) 3.04 0.04 -0.02", "O 103 (In2Zn2) 3.09 0.04 -0.16", "O 129 (InZn3) 3.20 0.08 0.01", "O 132 (InZn2) 3.27 -0.34 0.06", "Zn 56 (4 O) 3.35 -0.14 0.06", "O 104 (In2Zn2) 3.35 0.17 0.04", "O 106 (In2Zn2) 3.41 0.07 -0.06", "O 81 (InZn3) 3.58 -0.22 -0.33", "O 99 (In3Zn) 3.59 -0.13 0.03", "Zn 60 (4 O) 3.64 0.18 0.07", "Zn 71 (4 O) 3.65 0.08 0.32", "Zn 50 (4 O) 3.66 0.07 0.04", "Zn 64 (4 O) 3.66 0.67 0.32", "Zn 38 (4 O) 3.74 0.06 -0.02", "In 13 (5 O) 3.79 0.19 0.04", "O 87 (In3Zn) 3.94 -0.03 0.05", "In 0 (6 O) 4.00 -0.37 0.05"]}, "initial-state_shifts_in_r²SCAN_of_the_cell's_89_O": {"mean_change_from_the_perfect_film_of_the_14_within_4_Å_eV": 0.04, "greatest_eV": {"here": 0.7, "at_the_same_sites_in_the_perfect_film": 0.75}, "number_over_+0.8_eV": {"here": 0, "at_the_same_sites_in_the_perfect_film": 0}}, "rough_addition_to_the_shifts_beside_the_defect_if_it_were_alone,_with_no_background_or_free_carriers,_as_a_point_charge_in_the_film's_calculated_static_permittivity_eV": -0.18, "mean_seconds_for_one_hole_on_16_vCPUs,_with_the_last_two_starting_from_r²SCAN's_orbitals": {"the start in PBEsol": 257, "r²SCAN": 540, "LAK": 607, "HSE06": 2361}, "run_times": ["r²SCAN ground state, with core levels and field gradients, in VASP, 2 runs (162 atoms): 718 to 746 s each on 16 vCPUs (AMD EPYC, Intel Xeon).", "single points with a core hole in r²SCAN, then LAK, then HSE06, in VASP, 3 runs (162 atoms): 3,279 to 4,599 s each on 16 vCPUs (AMD EPYC, Intel Xeon).", "LAK ground state, with core levels and field gradients, in VASP (162 atoms): 771 s on 16 vCPUs (AMD EPYC).", "HSE06 ground state, with core levels and field gradients, in VASP (162 atoms): 3,024 s on 16 vCPUs (AMD EPYC)."]}